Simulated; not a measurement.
{"formula": "Y3Si6N11", "space_group": "P4bm", "property": "lattice thermal conductivity", "of": {"temperature_K": 600}, "method": {"name": "the phonons' Boltzmann equation with three-phonon, four-phonon and isotope scattering, and wave-like tunnelling between branches, on forces from r²SCAN", "program": "The DFT code, phono3py 4.13 and FourPhonon 1.3, with our own scripts for the force constants", "known_error": "Our test against measurement left out runs that failed such a check."}, "notes": ["The crystal is taken as perfectly ordered, and any mixing of its elements on one kind of site, as in a solid solution, would usually lower the conductivity, and greatly if their masses differ widely.", "An element's sites are numbered in the order in which the structure lists them.", "Wavevectors q are in the reciprocal axes of the conventional cell.", "The remaining notes are on the crystal's structure and ground state.", "The gap in r²SCAN is typically 20 to 30% too narrow, by our tests."], "caution": "Some of these results are doubtful; see the notes after them.", "structure": {"cell": {"a": 9.9, "c": 4.85}, "sites": [["Y", "2a", 0, 0, 0], ["Y", "4c", 0.1826, 0.6826, 0.0128], ["Si", "4c", 0.3809, 0.8809, 0.07], ["Si", "8d", 0.0798, 0.2083, 0.5579], ["N", "2b", 0.5, 0, 0.1012], ["N", "4c", 0.3476, 0.8476, 0.7218], ["N", "8d", 0.0791, 0.2235, 0.2036], ["N", "8d", 0.0793, 0.8189, 0.6799]], "relaxed_in": "r²SCAN", "starting_structure": "a calculated one from the Materials Project"}, "values": {"conductivity_W_per_m_K": null}, "ground_state": {"method": "r²SCAN", "program": "dft", "energy_above_hull_meV_per_atom": 0, "magnetic_order": "none"}, "notes_on_the_results": {"notes": ["The conductivity isn't settled, since the mesh of phonons is too coarse for it.", "The solution itself came to 3.24 W/(m K), as a mean over directions. That and the figures below may be far off, and count as no values. The force constants were fitted to the forces in 36 randomly displaced supercells, with Born charges found by perturbation theory with r²SCAN.", "By direction, the solution came to 2.83 W/(m K) in the plane of a and b, and 4.04 along c.", "The heat capacity is 2.98 MJ/(m³ K). In displacements as large as classical thermal motion's, the cubic forces are 17% of the harmonic ones. The strongest bonds set that figure, which says little of a loosely held atom. Over all the modes, most of which carry little heat, the phonons' widths are on average 2.7% of their frequencies. Four-phonon collisions make 13% of the scattering of those that carry the heat.", "Half of the heat is carried by phonons below 69 cm⁻¹, and nine tenths below 508, in a spectrum that reaches 1208 and whose widest gap runs from 1082 to 1176. Half is carried by free paths of over 20 nm, in modes that hold 0.41% of the heat capacity. Half is carried by phonons that are faster than 3.8 km/s, and half by those that live longer than 4.6 ps. These medians follow whichever modes still carry the heat, so more scattering can raise them.", "By frequency, in steps of 100 cm⁻¹ from zero, the shares of the heat are 67, 7, 6, 6, 5, 2, 2 and 3%, with 3% above 800. By branch, counted from the lowest at each wavevector, the first 6 carry 27, 25, 14, 1, 0 and 1%, and the other 114 together 32%.", "These are the 8 modes with the largest shares of the heat on this mesh of 81 wavevectors, each with its number of equivalent wavevectors, its frequency, speed and lifetime, and their joint share: branch 3 at q = (0, 0, 1/9), ×2, 69 cm⁻¹, 8.3 km/s, 16 ps, 12.5%; branch 1 at q = (1/3, 0, 0), ×4, 52 cm⁻¹, 4.2 km/s, 13 ps, 9.9%; branch 2 at q = (0, 0, 1/9), ×2, 36 cm⁻¹, 4.5 km/s, 27 ps, 6.3%; branch 1 at q = (0, 0, 1/9), ×2, 36 cm⁻¹, 4.5 km/s, 27 ps, 6.3%; branch 2 at q = (1/3, 0, 1/9), ×8, 70 cm⁻¹, 4.3 km/s, 4.8 ps, 5.9%; branch 1 at q = (1/3, 0, 1/9), ×8, 66 cm⁻¹, 3.9 km/s, 5.1 ps, 5.0%; branch 2 at q = (1/3, 0, 0), ×4, 62 cm⁻¹, 4.9 km/s, 4.6 ps, 4.6%; branch 2 at q = (1/3, 1/3, 1/9), ×8, 83 cm⁻¹, 3.6 km/s, 4.3 ps, 3.3%. The modes nearest Γ also stand for the longer waves that the mesh misses, so their shares, and those of the lowest frequencies, depend on the mesh.", "It would be 12% higher without four-phonon scattering, 1% higher with one isotope of each element, and the same by relaxation times. Tunnelling between modes gives 30% of it, or 0.99 W/(m K), which is left out of the shares of the heat above. Our own correction for the longest sound waves, which phono3py's mesh samples poorly, gives 12% of the conductivity. In grains of 100 nm, whose walls scatter every phonon, it is 2.66 W/(m K), or 82% as much. Of the heat in those grains, tunnelling aside, half is carried below 83 cm⁻¹ and nine tenths below 614, and the lowest three branches carry 55%. With the bulk crystal's tunnelling, the conductivity within such a grain is 2.52 W/(m K) along a, 2.52 along b and 2.94 along c. Tunnelling isn't calculated again for the mean values without four-phonon scattering, with one isotope of each element and in grains, but is held at 0.99 W/(m K).", "By the fitted force constants, the lowest optical mode at Γ is 91 cm⁻¹, with 76% of its kinetic energy on Y (71% on Y2) and 16% on N; and the lowest mode of the waves that double the cell, at X, is 73 cm⁻¹, moving the atoms mostly along c, with 61% of its kinetic energy on Y (50% on Y2 and 11% on Y1), 20% on Si (14% on Si2) and 20% on N.", "A separate calculation of its harmonic spectrum, by frozen waves, found no imaginary mode at its own wavevectors."]}, "run_times": {"this_property": ["Drawing of randomly displaced supercells: 3 s on 4 vCPUs (Intel Xeon).", "r²SCAN single point, 40 runs: from 10 s (120 atoms, 4 k-points) to 36 s (200 atoms, 4 k-points) on 16 vCPUs, summing to 14 min.", "r²SCAN DFPT permittivity and Born charges with their ground state (40 atoms, 24 k-points, further k-points of its own for the field's response): 31 s on 16 vCPUs (AMD EPYC).", "phono3py and FourPhonon, phonon Boltzmann transport with three-phonon scattering and randomly sampled four-phonon processes, after a fit of force constants to given forces (40 atoms, 81 three-phonon q-points): 5.6 min on 16 vCPUs (AMD EPYC).", "Together these used 5.3 vCPU-hours."]}}